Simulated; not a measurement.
{"formula": "ScVSb", "space_group": "Pnma", "property": "magnetic moments under pressure", "method": {"name": "r²SCAN, from cells of slightly less and more volume with the shape and atoms relaxed, at 0 K", "program": "dft", "known_error": "In our tests of r²SCAN on three strongly magnetic metals, the net moment's fall with pressure was within 12% of the measured one in two of them, but three times too small in YFe₂, and in 29 crystals whose d ln m/d ln V was 1 or more, another meta-GGA found no magnetic order in half, and typically differed by a factor of two in the rest."}, "notes": ["The values leave out spin–orbit coupling.", "The remaining notes are on the crystal's structure and ground state.", "r²SCAN's large moments on V made several metals' volumes over 5% too large in our tests."], "caution": "Some of these results are doubtful; see the notes after them.", "values": {"log_moment_slope_with_log_volume": null, "hydrostatic_bulk_modulus_GPa": null}, "structure": {"cell": {"a": 7.047, "b": 4.171, "c": 8.294}, "sites": [["Sc", "4c", 0.055, 0.25, 0.1702], ["V", "4c", 0.1115, 0.25, 0.5371], ["Sb", "4c", 0.2397, 0.25, 0.8551]], "relaxed_in": "r²SCAN", "starting_structure": "a guess, made by putting other elements into a known structure and scaling its cell"}, "ground_state": {"method": "r²SCAN", "program": "dft", "energy_above_hull_meV_per_atom": 104, "magnetic_order": "antiferromagnetic"}, "notes_on_the_results": {"notes": ["Under pressure the cell's shape doesn't follow smoothly, so the numbers that follow may be far off, and don't count as results. With 2% less and more volume (steps of 0.02 in ln V), and the shape and atoms relaxed, in the same magnetic order, the pressure changes by +1.61 and −1.45 GPa, which is a bulk modulus of 76.6 GPa. Each 1% of volume changes a by 0.29%, b by 0.66% and c by 0.05%. The integral of the spin density's size, which is 0.93 μB per atom, changes by −5.69% when squeezed and by +5.56% when stretched, so d ln m/d ln V is 2.81.", "The remaining notes are on the crystal's structure and ground state.", "Only some starts reach its moments, and DFT often gives such a metal moments that the real one lacks, so this one's may not be real."]}, "run_times": {"this_property": ["r²SCAN relaxation in a fixed cell, 8 runs (12 atoms, 360 k-points, spin-polarised): from 65 s (4 steps) to 3.0 min (5 steps) on 16 vCPUs, summing to 17 min."]}}